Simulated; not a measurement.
{"material": "amorphous Ga₃₉Sn₃₄Zn₂₇ oxide", "nominal_atomic_percent": {"Ga": 15.38, "O": 60.55, "Sn": 13.41, "Zn": 10.65}, "how_its_cells_were_made": "The learned potential PET-MAD-S 1.6 cooled 6 melts of about 104 atoms (starting temperature 3300 to 3700 K) at 73 to 80 K/ps, with its pressure corrected to DFT's, to 45% of their starting temperature, and then to 300 K in a few ps. VASP, in r²SCAN+rVV10 without spin, then relaxed each glass's atoms and volume at 0 K. Springs kept the hot anions from pairing. So fast a quench leaves more disorder than a real glass has, and the composition may really crystallise or unmix.", "cell": "Number 5 of 6. One cell's values scatter about the glass's.", "atoms_in_the_cell": {"Ga": 16, "O": 63, "Sn": 14, "Zn": 11}, "structure": {"method": "A learned potential's quench, last relaxed in r²SCAN+rVV10 by our DFT code.", "cubic_cell_side_angstrom": 10.637, "positions_angstrom": {"Ga": [[7.29, 8.07, 6.31], [7.68, 3.67, 3.22], [1.65, 9.35, 3.78], [6.52, 10.26, 8.56], [9.28, 4.35, 0.2], [1.38, 2.5, 10.22], [4.82, 10.2, 2.96], [1.0, 5.92, 10.49], [3.56, 4.87, 9.77], [4.26, 0.19, 10.42], [2.56, 8.03, 9.06], [4.78, 6.68, 4.57], [1.6, 1.57, 5.34], [9.45, 0.11, 5.75], [8.99, 7.43, 10.06], [4.27, 2.72, 1.35]], "O": [[0.56, 2.57, 4.22], [6.63, 6.23, 7.6], [7.09, 7.29, 0.12], [1.84, 8.68, 7.37], [3.1, 3.33, 0.08], [9.89, 10.49, 3.96], [8.71, 2.71, 10.23], [9.97, 9.52, 7.09], [7.28, 3.62, 8.03], [7.17, 8.58, 8.09], [8.63, 7.54, 2.9], [4.64, 0.87, 1.53], [2.97, 2.71, 5.74], [1.93, 2.89, 8.4], [4.95, 5.98, 10.29], [8.59, 9.25, 10.28], [5.5, 10.4, 7.05], [6.45, 7.33, 4.87], [9.83, 4.08, 7.06], [9.96, 6.93, 8.45], [6.22, 2.12, 3.83], [0.54, 5.32, 3.49], [8.64, 2.18, 2.63], [2.46, 0.65, 10.48], [7.71, 9.71, 5.43], [0.7, 2.75, 1.37], [5.4, 2.45, 6.32], [4.78, 0.02, 4.72], [2.38, 5.67, 1.07], [3.66, 7.85, 5.45], [3.47, 9.03, 2.94], [2.24, 6.15, 9.11], [1.03, 5.85, 6.4], [1.61, 0.24, 2.61], [5.57, 9.55, 10.02], [8.83, 6.93, 6.14], [8.38, 4.51, 4.67], [6.66, 9.91, 2.59], [3.44, 3.18, 2.91], [0.93, 9.11, 9.63], [4.36, 4.1, 8.31], [0.09, 1.18, 9.33], [8.26, 1.56, 5.79], [2.16, 10.43, 5.23], [7.83, 0.92, 8.52], [6.01, 4.58, 3.07], [10.15, 0.09, 1.17], [4.8, 5.03, 5.5], [0.32, 4.28, 9.97], [8.18, 4.79, 1.66], [4.21, 8.12, 8.19], [3.31, 6.12, 3.53], [5.82, 3.55, 0.59], [0.25, 1.2, 6.59], [10.21, 6.68, 0.62], [2.95, 0.37, 7.7], [0.69, 8.01, 4.73], [5.02, 1.51, 9.2], [3.12, 8.57, 0.22], [8.33, 5.48, 9.71], [7.13, 0.9, 0.34], [1.26, 8.23, 2.15], [5.29, 7.12, 2.14]], "Sn": [[9.02, 0.6, 10.24], [3.7, 9.54, 6.38], [0.93, 10.5, 8.03], [8.56, 5.48, 7.74], [4.65, 3.37, 4.48], [3.29, 7.31, 1.88], [6.75, 2.56, 9.7], [5.81, 7.4, 9.11], [10.52, 1.41, 2.7], [1.4, 9.83, 0.83], [6.42, 0.83, 5.54], [3.73, 2.3, 7.66], [6.32, 5.62, 1.28], [0.11, 7.66, 6.66]], "Zn": [[8.35, 9.26, 3.56], [10.29, 4.26, 4.93], [7.04, 1.18, 2.22], [5.77, 4.54, 7.08], [6.98, 9.12, 0.87], [10.42, 6.94, 2.64], [1.05, 4.47, 7.75], [8.03, 6.33, 4.23], [1.71, 4.16, 2.44], [8.82, 2.45, 7.38], [1.87, 6.34, 4.73]]}}, "density": {"method": "The volume that VASP's r²SCAN+rVV10 gave after the learned potential's quench.", "known_error": "It was 4% from the measured density (root mean square) in 45 oxide glasses and dense films.", "g_per_cm3": 6.22}, "thermal_conductivity": {"method": "Calculated by the harmonic theory of Allen and Feldman, in r²SCAN+rVV10 without spin, by our plane-wave PAW DFT code. That relaxed the cell's atoms again at its volume, to 0.003 eV/Å, and found its force constants by perturbation theory, at 500 eV and Γ. They were interpolated to 4×4×4 wavevectors, with the long-ranged forces of the Born charges. A mode's diffusivity sums its couplings to the others by the heat flux, and we gave that sum's delta function a Gaussian's standard deviation of 1 meV, which is four spacings of the lower half of the modes. The modes have Bose–Einstein statistics, and the structure is frozen at every temperature. Anharmonicity, the long free paths of sound waves, any electrons' heat and a film's interfaces are left out.", "known_error": "It usually reads low, and it failed its check on films. For about 55 bulk oxide glasses at room temperature, it gave a median 0.8 of the measured value, and 0.65 to 1.1 for eight in ten. About a quarter of those were measured as diffusivities, which we multiplied by our own heat capacities. For 19 oxide and nitride films the median was 0.8 too, but that range was 0.5 to 1.6, and it predicted the changes between one laboratory's films no better than assuming none. In–Zn and In–Ga–Zn oxides read 0.45 to 0.75, and no oxide of Hf or Zr could be checked. Other temperatures are nearly unchecked, and the cold values can be much lower still, as Si₃N₄'s was at 100 K.", "at_300_k_w_per_m_k": 0.892, "along_x_y_and_z_at_300_k_w_per_m_k": [0.881, 0.893, 0.9], "by_temperature_w_per_m_k": {"100 K": 0.479, "150 K": 0.642, "200 K": 0.756, "250 K": 0.836, "300 K": 0.892, "400 K": 0.96, "500 K": 0.998, "600 K": 1.02}}, "dielectric_response": {"method": "Perturbation theory in r²SCAN+rVV10 by our DFT code, on a shifted 2×2×2 mesh, with the ions' part from the harmonic modes at Γ. One soft mode can dominate that part in a cell.", "known_error": "These weren't themselves checked against measurements. In 356 oxide cells both constants were a median 2% above those of a method in VASP, whose static constant erred by about 25% against measured oxides. That one was 1.6 to 1.8 times too high for five of nine films with much La or Zr, and only 0.4 to 0.6 of the four highest measured constants, those of Nb₂O₅, SrTa₂O₆, LaLuO₃ and a bismuth borate.", "electronic_dielectric_constant": 4.2, "static_dielectric_constant": 16.7, "mean_born_charges_e": {"Ga": 3.05, "O": -2.07, "Sn": 4.09, "Zn": 2.2}}, "run_times": ["r²SCAN+rVV10 relaxation, perturbation theory with a field and Allen–Feldman sums in our DFT code (104 atoms): 812 s on 16 vCPUs (AMD EPYC)."]}